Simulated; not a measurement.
{"formula": "BaLaCuSeS2", "space_group": "Cmcm", "property": "band gap under pressure", "method": {"name": "r²SCAN+rVV10, from cells of slightly less and more volume with the shape and atoms relaxed, at 0 K", "program": "dft", "known_error": "In our tests of r²SCAN on nine mostly stiff crystals without moments, the gap's dE/d ln V was on average 1.0 eV from the measured one and its dE/dP 7 meV per GPa, though a soft crystal's error per GPa can be many times that."}, "notes": ["The remaining notes are on the crystal's structure and ground state.", "r²SCAN+rVV10 puts Cu's and Ag's filled d levels too high, so such a compound's gap is typically 0.6 to 1.1 eV too narrow, and can close."], "caution": "Some of these results are doubtful; see the notes after them.", "structure": {"cell": {"a": 4.173, "b": 13.638, "c": 11.053}, "sites": [["Ba", "4c", 0, 0.2444, 0.25], ["La", "4a", 0, 0, 0], ["Cu", "4c", 0, 0.5321, 0.25], ["Se", "4c", 0, 0.9252, 0.25], ["S", "8f", 0, 0.3683, 0.5791]], "relaxed_in": "r²SCAN+rVV10", "starting_structure": "a calculated one from the Open Quantum Materials Database"}, "values": {"gap_slope_with_pressure_meV_per_GPa": 0.5, "gap_slope_with_log_volume_eV": -0.02, "least_direct_gap_slope_with_log_volume_eV": -0.62, "hydrostatic_bulk_modulus_GPa": 46.7}, "ground_state": {"method": "r²SCAN+rVV10", "program": "dft", "energy_above_hull_meV_per_atom": 27, "band_gap_eV": 1.53, "magnetic_order": "none"}, "notes_on_the_results": {"notes": ["With 2% less and more volume (steps of 0.02 in ln V), and the shape and atoms relaxed, the pressure changes by +0.98 and −0.89 GPa, which is a bulk modulus of 46.7 GPa. Each 1% of volume changes a by 0.21%, b by 0.48% and c by 0.32%.", "The r²SCAN+rVV10 gap changes by 0 meV when squeezed and by −1 meV when stretched, so dE/d ln V is −0.02 eV and dE/dP is 0.5 meV per GPa.", "The least direct gap changes by +12 meV when squeezed and by −13 meV when stretched, so its dE/d ln V is −0.62 eV and its dE/dP is 13.4 meV per GPa.", "In this method a strain lowers the structure's energy, so it is mechanically unstable, and these results are for it with its symmetry kept.", "A slope of under 1 eV in the volume is within the method's error, so even its sign is unsure."]}, "run_times": {"this_property": ["r²SCAN+rVV10 relaxation in a fixed cell, 6 runs (12 atoms, 144 k-points): from 12 s (1 step) to 22 s (5 steps) on 16 vCPUs (AMD EPYC), summing to 1.7 min.", "r²SCAN+rVV10 single point with band energies, 3 runs (12 atoms, bands at 31 k-points): from 19 s (40 k-points) to 21 s (48 k-points) on 4 vCPUs (AMD EPYC), summing to 60 s.", "Together these used 31 vCPU-minutes."]}}